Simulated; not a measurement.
{"formula": "Ag3Cu3P2S8", "space_group": "P1", "property": "band gap under pressure", "method": {"name": "r²SCAN, from cells of slightly less and more volume with the shape and atoms relaxed, at 0 K", "program": "dft", "known_error": "In our tests of r²SCAN on nine mostly stiff crystals without moments, the gap's dE/d ln V was on average 1.0 eV from the measured one and its dE/dP 7 meV per GPa, though a soft crystal's error per GPa can be many times that."}, "notes": ["The remaining notes are on the crystal's structure and ground state.", "r²SCAN puts Cu's and Ag's filled d levels too high, so such a compound's gap is typically 0.6 to 1.1 eV too narrow, and can close."], "values": {"gap_slope_with_pressure_meV_per_GPa": 51.1, "gap_slope_with_log_volume_eV": -3.64, "least_direct_gap_slope_with_log_volume_eV": -4.13, "hydrostatic_bulk_modulus_GPa": 71.2}, "structure": {"cell": {"a": 6.261, "b": 6.365, "c": 7.705, "alpha": 89.59, "beta": 89.63, "gamma": 89.48}, "sites": [["Ag", "1a", 0, 0, 0], ["Ag", "1a", 0.0079, 0.474, 0.7398], ["Ag", "1a", 0.4834, 0.2983, 0.4914], ["Cu", "1a", 0.0023, 0.4863, 0.2464], ["Cu", "1a", 0.4877, 0.8577, 0.7512], ["Cu", "1a", 0.494, 0.8416, 0.2468], ["P", "1a", 0.4944, 0.3482, 0.0019], ["P", "1a", 0.9805, 0.974, 0.4919], ["S", "1a", 0.313, 0.9351, 0.4967], ["S", "1a", 0.3624, 0.5026, 0.2161], ["S", "1a", 0.4001, 0.0326, 1.0012], ["S", "1a", 0.4005, 0.5022, 0.7772], ["S", "1a", 0.821, 0.363, 0.0141], ["S", "1a", 0.8521, 0.8471, 0.7159], ["S", "1a", 0.859, 0.8161, 0.278], ["S", "1a", 0.8894, 0.2846, 0.4752]], "relaxed_in": "r²SCAN", "starting_structure": "a calculated one from the Materials Project"}, "ground_state": {"method": "r²SCAN", "program": "dft", "energy_above_hull_meV_per_atom": 6, "band_gap_eV": 1.46, "magnetic_order": "none"}, "notes_on_the_results": {"notes": ["With 2% less and more volume (steps of 0.02 in ln V), and the shape and atoms relaxed, the pressure changes by +1.49 and −1.35 GPa, which is a bulk modulus of 71.2 GPa. Each 1% of volume changes a by 0.27%, b by 0.38% and c by 0.35%, and the angles too.", "The r²SCAN gap changes by +74 meV when squeezed and by −71 meV when stretched, so dE/d ln V is −3.64 eV and dE/dP is 51.1 meV per GPa.", "The least direct gap changes by +83 meV when squeezed and by −82 meV when stretched, so its dE/d ln V is −4.13 eV and its dE/dP is 58.0 meV per GPa."]}, "run_times": {"this_property": ["r²SCAN relaxation in a fixed cell, 9 runs (16 atoms, 120 k-points): from 24 s (2 steps) to 59 s (5 steps) on 16 vCPUs (AMD EPYC), summing to 6.7 min.", "r²SCAN single point with band energies, 3 runs (16 atoms, 36 k-points, bands at 37 k-points): 10 s each on 16 vCPUs (AMD EPYC), summing to 30 s.", "Together these used 1.9 vCPU-hours."]}}